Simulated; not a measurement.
{"title": "the first reaction of H• near the Ge–Si back bond of (*Ge)(*Si)(*SiCl)GeCl, on Si₀.₅Ge₀.₅(100)-(2×1), with one Cl on each dimer atom, at site 5", "sort": "an etchant's first reaction at a bond", "process": "chemical etching, by neutral molecules or atoms in a vacuum, with no ions, light or solvent", "equation": "the surface + H(g) → H (on its neighbour Si43), with the surface's Si35–Si43 parted", "notation": "A star marks an atom that is bound to the rest of the solid, a dot a dangling bond, and (g) one molecule or atom in the gas.", "surface": "Si₀.₅Ge₀.₅(100)-(2×1), with one Cl on each dimer atom.", "molecules": ["H, hydrogen atom"], "method": {"slab": "The slab was cut from the bulk crystal, with 7 atomic layers and an H-capped back. The lowest 2 layers and their H are held. For this record DFT relaxed all but the 32 held atoms of the slab's 80 (Ge₂₈Si₂₈H₁₆Cl₈), in a periodic cell of 11.07 by 11.07 Å at 90° (1.22 nm²) that is 25 Å high. The cell's sides and the held atoms' places were set beforehand, with our DFT code, another plane-wave PAW code.", "dft": "Plane-wave PAW DFT in VASP 6.6.1, with a cutoff of 500 eV, a 2×2 mesh of k-points shifted from Γ by 0.5 and 0.5 of a step, Gaussian smearing of 0.01 eV and a dipole correction. Each gas is one molecule in a box, at the same cutoff. The PAW datasets are VASP's Cl_h, Ge_GW, Ge_d, H_GW and Si, whose projectors are applied in real space on slabs. Of an element's two, the one with the d shell as valence is for its atoms in the bonds that the search named, those that leave, those bound to N, O or F before the step, and a gas's. Structures were converged on r²SCAN+rVV10's own forces, to 0.03 eV/Å unless a doubt says otherwise, by our optimiser, in which a learned potential only chooses the next point. Each energy is then a single point from a fresh start, with its total moment held at a whole number. Where a closed shell on a slab had orbitals that polarise easily, or a narrow gap, a start with opposed moments was tried too, and a triplet if that won, if the gap was narrow or, in r²SCAN+rVV10, if one atom had filled and empty levels close together. A molecule with a small gap was tried at other total moments. Other methods began from r²SCAN+rVV10's moments, and on a slab kept an open shell's total. The lowest state is given, and that search can miss a lower one. The values in HSE06-D3(BJ), rev-vdW-DF2 and RPBE are such single points on r²SCAN+rVV10's structures, and not those methods' own minima or saddles. RPBE has no dispersion term, so can put a state that dispersion binds, as it does a large adsorbed molecule, far too high. Short launches in RPBE start each run, seed its spins, and print the charges of r²SCAN+rVV10's orbitals, which they then hold still. Their energies and forces, of which VASP can warn, aren't used. HSE06's exact exchange is on VASP's coarser grid (PRECFOCK = Fast), which by an estimate puts about 1% of such cases off by 0.02 to 0.05 eV, or over 10% of a small value.", "search": "Paths were searched with the potential PET-MAD (PET-MAD-S 1.6, learned from r²SCAN without spin), with D3(BJ) added. From 2 choices of reacting atoms it relaxed 80 poses with the bonds half made, tried to climb from 4 of them to saddles, and drove the bonds from 26 other starts, and found 1 path. The choices were of these sorts: at the reacting atom; at its neighbour. 2 of the lowest paths were then tried in DFT. The record gives one that runs downhill from the gas if there is one, and otherwise the lowest, preferring those without side reactions. Each saddle has a negative curvature in DFT, and was followed down on both sides. A lower path, or another reaction altogether, may exist. Any barrier between the gas and the path's start wasn't searched for in DFT. Beside those counts, a second search from 24 new starts, with another learned potential, offered DFT one further path. The path that is given came from it. Paths that begin after some other reaction were refused.", "clusters": "A value “on a cluster” is the slab's in HSE06-D3(BJ), plus the named method's less HSE06-D3(BJ)'s on H19Ge3Si7, which is cut from each structure around the reacting atoms, with H on its 18 cut bonds. A gas is its own cluster. Those runs are PySCF's, all-electron and scalar-relativistic (X2C), with density fitting and no counterpoise correction. The functionals are in x2c-TZVPPall with added diffuse functions, and the VV10 and rVV10 terms are evaluated on densities that were converged without them. Whatever the cluster leaves out, such as most of a molecule's binding by dispersion, stays the hybrid's. As a test of the cut, the change from r²SCAN+rVV10 to HSE06-D3(BJ) in the reaction energy differs by 0.01 eV between cluster and slab, or 1% of that value. In six steps of deposition, ωB97M-V's values on a cluster lay a mean 0.07 eV (6%) from its values on the whole slab in our DFT code, mostly binding more, and 0.19 eV (25%) for one adsorption.", "zero_point_terms": "They are harmonic, from the vibrations of 6 atoms at and around the reacting bonds, with all the others held. DFT's are from central differences of 0.03 Å, which soften the turning of an X–H, so that a free H₂'s or HF's reads up to about 200i cm⁻¹. "}, "known_errors": ["For five abstractions of H from silanes and germane by H or Br atoms in the gas, whose measured activation energies are 0.03 to 0.22 eV, r²SCAN+rVV10 and HSE06-D3(BJ) gave no barrier, and CCSD(T) on r²SCAN+rVV10's paths was 67% too low, so all missed our mark. The highest step of one atom's removal didn't predict the measured activation energies of eight whole etches of Si and SiO₂, and missed our mark. Three of those, all by halogens or their atoms, had a stage for which no path to a stable product was found, and the other five were off by 0.8 eV on average (about 80%). These checks, and any counts of repeated searches, are from calculations in our DFT code, another code. The quickest 26 of 28 steps that were searched afresh in both codes had the same sort of outcome, though in one a search found only a part of the path. Their r²SCAN+rVV10 barriers and other energies differed by a mean 0.018 eV (under 2%), and by at most 0.05 eV but for two reaction energies (0.13 and 0.28 eV), whose searches probably found different products. The other 2 weren't compared.", "In a random 44 steps with a whole barrier, a harder search from another seed moved that by a mean 0.04 eV (3%), and lowered no highest saddle by over 0.05 eV, but in two it found only a barrier 0.3 or 0.5 eV (5 or 48%) higher. Of eight with a partial or stray path, it lowered one by 1.05 eV (75% of those barriers' mean). Of 11 with no barrier, it gave a saddle in one. ", "Energies are electronic ones, extrapolated to no smearing, with no zero-point, thermal or entropy terms and no spin–orbit coupling. They hold for this slab and coverage, and the slab's size wasn't varied for this case.", "Only this bond was searched, so the etchant may react more easily at another. "], "doubts": ["Semilocal DFT spreads an unpaired electron too widely, which usually lowers a radical's barriers, and can remove them.", "The alloy is one random arrangement, with each layer half Ge and every dimer Si–Ge, whereas Ge gathers at a real face.", "Some of these results are doubtful; see the notes after them."], "reacting_bonds": {"mechanism_searched": "A search for the cleavage of just this bond found no path from the whole etchant and surface. So this one asked only for the radical's binding to either of its atoms, and the equation tells what followed.", "how_the_search_began": "at its neighbour", "bonds_to_form": ["Si43–H81"]}, "outcome": "One saddle was found on the path.", "values": [{"quantity": "barrier", "definition": "The energy of the saddle less that of the path's start.", "eV": {"r²SCAN+rVV10": 0.02, "HSE06-D3(BJ)": 0.07, "rev-vdW-DF2": 0.02, "RPBE": 0.13, "ωB97M-V on a cluster": 0.09}, "agreement": "The slab's 3 methods with dispersion span 0.05 eV.", "zero_point_term_to_add_eV": {"r²SCAN+rVV10": 0.01}}, {"quantity": "saddle's energy from the gas", "definition": "The energy of the saddle less that of the reactants apart. It's negative where the saddle lies below the gas's level.", "eV": {"r²SCAN+rVV10": -0.05, "HSE06-D3(BJ)": 0.04, "rev-vdW-DF2": -0.05, "RPBE": 0.19, "ωB97M-V on a cluster": 0.07}, "agreement": "The slab's 3 methods with dispersion disagree on the sign, and span 0.09 eV. RPBE, without dispersion, has the opposite sign to r²SCAN+rVV10. ωB97M-V on a cluster has the opposite sign to r²SCAN+rVV10.", "zero_point_term_to_add_eV": {"r²SCAN+rVV10": 0.04}}, {"quantity": "reverse barrier", "definition": "The energy of the saddle less that of the path's end.", "eV": {"r²SCAN+rVV10": 0.99, "HSE06-D3(BJ)": 1.0, "rev-vdW-DF2": 1.09, "RPBE": 1.03, "ωB97M-V on a cluster": 1.05}, "agreement": "The slab's 3 methods with dispersion span 0.10 eV, or 10% of r²SCAN+rVV10's value.", "zero_point_term_to_add_eV": {"r²SCAN+rVV10": -0.15}}, {"quantity": "largest rise", "definition": "Each method's own largest rise from one state to a later one, between the reactants and the products, among the states that it calculated. In r²SCAN+rVV10 it's from the path's start to the saddle.", "eV": {"r²SCAN+rVV10": 0.02, "HSE06-D3(BJ)": 0.07, "rev-vdW-DF2": 0.02, "RPBE": 0.19, "ωB97M-V on a cluster": 0.09}, "agreement": "The slab's 3 methods with dispersion span 0.05 eV.", "zero_point_term_to_add_eV": {"r²SCAN+rVV10": 0.01}}, {"quantity": "adsorption energy", "definition": "The energy of the path's start less that of the reactants apart. It's negative where the gas binds, before it reacts. Only places near the reacting sites were searched.", "eV": {"r²SCAN+rVV10": -0.07, "HSE06-D3(BJ)": -0.03, "rev-vdW-DF2": -0.07, "RPBE": 0.06, "ωB97M-V on a cluster": -0.03}, "agreement": "The slab's 3 methods with dispersion agree on the sign, and span 0.04 eV. RPBE, without dispersion, has the opposite sign to r²SCAN+rVV10.", "zero_point_term_to_add_eV": {"r²SCAN+rVV10": 0.03}}, {"quantity": "reaction energy", "definition": "The energy of the path's end less that of the reactants apart. It's negative where the step releases energy. The product is the minimum in which this path ends, and may not be the lowest.", "eV": {"r²SCAN+rVV10": -1.04, "HSE06-D3(BJ)": -0.96, "rev-vdW-DF2": -1.14, "RPBE": -0.83, "ωB97M-V on a cluster": -0.98}, "agreement": "The slab's 3 methods with dispersion agree on the sign, and span 0.18 eV, or 17% of r²SCAN+rVV10's value. RPBE, without dispersion, has the same sign as r²SCAN+rVV10.", "zero_point_term_to_add_eV": {"r²SCAN+rVV10": 0.19}}], "rate_constants": {"about": "log₁₀ of rates in s⁻¹ over one saddle at one site, by harmonic transition-state theory. Each takes its method's energies, and r²SCAN+rVV10's quantum vibrations of the atoms that the zero-point terms cover, with those under 50 cm⁻¹ raised to that. The spread is that of the methods with dispersion. It isn't the whole error, since tunnelling, other paths, anharmonic motion and the other atoms' entropy are left out. None is given where a barrier is too low for the theory, or from a molecule that the method binds by under 3kT. They haven't been checked against measurements, and aren't rates of growth or etching.", "tables": [{"of": "From the gas over the saddle. It's for a free site and an ideal gas at 1 Torr, and holds while adsorbed molecules mostly desorb again. None is given where they would mostly fill the site.", "rates": [{"celsius": 25, "log10_per_second": {"r²SCAN+rVV10": 5.6, "HSE06-D3(BJ)": 4.1, "rev-vdW-DF2": 5.6, "RPBE": 1.5, "ωB97M-V on a cluster": 3.7}, "spread_in_decades": 1.9}, {"celsius": 250, "log10_per_second": {"r²SCAN+rVV10": 5.5, "HSE06-D3(BJ)": 4.6, "rev-vdW-DF2": 5.5, "RPBE": 3.1, "ωB97M-V on a cluster": 4.4}, "spread_in_decades": 1.1}, {"celsius": 600, "log10_per_second": {"r²SCAN+rVV10": 5.4, "HSE06-D3(BJ)": 4.9, "rev-vdW-DF2": 5.4, "RPBE": 4.0, "ωB97M-V on a cluster": 4.8}, "spread_in_decades": 0.6}]}, {"of": "Backwards from the path's end over the saddle.", "rates": [{"celsius": 25, "log10_per_second": {"r²SCAN+rVV10": -1.6, "HSE06-D3(BJ)": -1.8, "rev-vdW-DF2": -3.3, "RPBE": -2.2, "ωB97M-V on a cluster": -2.6}, "spread_in_decades": 1.7}, {"celsius": 250, "log10_per_second": {"r²SCAN+rVV10": 4.8, "HSE06-D3(BJ)": 4.7, "rev-vdW-DF2": 3.8, "RPBE": 4.4, "ωB97M-V on a cluster": 4.2}, "spread_in_decades": 1.0}, {"celsius": 600, "log10_per_second": {"r²SCAN+rVV10": 8.3, "HSE06-D3(BJ)": 8.2, "rev-vdW-DF2": 7.7, "RPBE": 8.1, "ωB97M-V on a cluster": 7.9}, "spread_in_decades": 0.6}]}]}, "notes": ["In the potential, 1 of the 1 paths that were found reached the product with no saddle."], "states": {"about": "All of these are r²SCAN+rVV10's, unless a key names another method. An atom's number is its place in the cell, and a bonded neighbour is any atom within about 1.3 times the sum of the covalent radii, which at a saddle can be a mere contact. Energies count from the surface before the step, with any arriving gas far away. An imaginary wavenumber is from DFT's curvature along a direction that the optimiser's model gave, so its size is roughly a lower limit. Stiff vibrations are the harmonic ones above 1300 cm⁻¹, of the atoms around the reacting bonds alone. An atom's moment is that within its Voronoi cell. A slab's gap and edges are those of the whole thin slab at its k-points, surface states and underside included, so they aren't the material's own. Those points omit Γ, so they can overstate even the slab's gap, and serve only to compare states. The dipole is the whole cell's, and is positive where its positive end is on top. Bader's charges are left out where their basins were doubtful, and on a slab with covalent bonds between like atoms, where their signs can mislead. Hirshfeld's are on another scale, and are usually several times smaller. ", "in_order": [{"state": "the surface before the step", "is": "a minimum", "bonded_neighbours_Å": {"Si43": "Si51 2.35, Si35 2.37, Si34 2.38, Ge54 2.41"}, "hirshfeld_charges_e": {"Si43": -0.01}, "gap_eV": {"r²SCAN+rVV10": 1.48, "HSE06-D3(BJ)": 1.89}, "band_edges_from_the_vacuum_eV": {"r²SCAN+rVV10": {"highest_filled": -6.3, "lowest_empty": -4.82}, "HSE06-D3(BJ)": {"highest_filled": -6.59, "lowest_empty": -4.7}}, "dipole_e_Å": -0.9}, {"state": "the arriving gas", "is": "an atom of H", "bonded_neighbours_Å": {"H81": "none"}, "hirshfeld_charges_e": {"H81": 0.0}, "moments_muB": {"molecule": 1.0, "H81": 1.0}}, {"state": "the path's start", "is": "a minimum", "energy_eV": -0.07, "lengths_Å": {"Si43–H81": 5.29}, "bonded_neighbours_Å": {"Si43": "Si51 2.35, Si35 2.37, Si34 2.38, Ge54 2.41", "H81": "none"}, "hirshfeld_charges_e": {"Si43": -0.01, "H81": -0.01}, "moments_muB": {"cell": 1.0, "H81": 0.96}, "gap_eV": {"r²SCAN+rVV10": 1.48, "HSE06-D3(BJ)": 1.89}, "dipole_e_Å": -0.91}, {"state": "the saddle", "is": "a saddle", "energy_eV": -0.05, "lengths_Å": {"Si43–H81": 4.21}, "bonded_neighbours_Å": {"Si43": "Si51 2.35, Si35 2.37, Si34 2.38, Ge54 2.40", "H81": "none"}, "hirshfeld_charges_e": {"Si43": -0.01, "H81": -0.03}, "moments_muB": {"cell": 1.0, "H81": 0.9}, "gap_eV": {"r²SCAN+rVV10": 1.48, "HSE06-D3(BJ)": 1.89}, "dipole_e_Å": -0.91}, {"state": "the path's end", "is": "a minimum", "energy_eV": -1.04, "lengths_Å": {"Si43–H81": 1.5}, "stiff_vibrations_per_cm": [2086], "bonded_neighbours_Å": {"Si43": "H81 1.50, Si51 2.36, Si34 2.40, Ge54 2.41", "H81": "Si43 1.50"}, "hirshfeld_charges_e": {"Si43": 0.03, "H81": -0.08}, "moments_muB": {"cell": 1.0, "Si35": 0.53}, "gap_eV": {"r²SCAN+rVV10": 0.74, "HSE06-D3(BJ)": 1.05}, "dipole_e_Å": -0.95, "other_bonds_since_the_reactants": "Si35–Si43 parted"}]}, "structures": {"about": "Positions in Å of the reacting groups and the atoms that hold them, with the vacuum along +z. The minima and saddles are r²SCAN+rVV10's. The slab is periodic in its plane, so two bonded atoms may be printed a cell apart.", "the path's start": "Si34 5.54 8.31 12.64; Si35 2.77 11.05 12.39; Si43 4.10 9.77 13.86; Si51 5.01 11.51 15.14; Ge54 2.25 8.88 15.11; H81 5.49 8.31 18.75", "the saddle": "Si34 5.54 8.30 12.66; Si35 2.77 11.06 12.39; Si43 4.10 9.77 13.87; Si51 5.02 11.52 15.13; Ge54 2.24 8.88 15.11; H81 5.53 8.29 17.54", "the path's end": "Si34 5.55 8.31 12.65; Si35 2.71 11.10 12.36; Si43 4.49 9.37 14.53; Si51 5.04 11.54 15.24; Ge54 2.22 8.88 15.16; H81 5.16 8.58 15.62"}, "notes_on_the_results": {"doubts": ["By the path's end, Si35–Si43 parted too. The search didn't ask for that, and the energies include it.", "At the saddle none of the step's own bonds is clearly forming or breaking: each is either well beyond a bond's length or little changed by the unstable mode, in which H81 moves most. So it's either a very loose saddle or that of another motion on the way, such as a group's turning. Values that rest on it are this path's, and a better path may lie lower."]}, "run_times": ["search for the step's paths with the learned potential PET-MAD and D3(BJ), 2 runs (81 atoms): 592 to 936 s each on 16 vCPUs (AMD EPYC).", "starts for a second search with the learned potential PET-MAD and D3(BJ), 2 runs (81 atoms): 96 to 129 s each on 8 vCPUs (AMD EPYC).", "searches for saddles and their ends with a learned potential, and not DFT, 2 runs (81 atoms): 31 to 79 s each on one shared H100.", "search for the lowest product with the learned potential PET-MAD and D3(BJ) (81 atoms): 118 s on 16 vCPUs (Intel Xeon).", "single points on a second search's paths with the learned potential PET-MAD and D3(BJ) (81 atoms): 17 s on 4 vCPUs (AMD EPYC).", "single points of a molecule or a capped cluster in HSE06-D3(BJ), ωB97M-V, r²SCAN+rVV10, in a triple-zeta basis, in PySCF, 4 runs (28 to 29 atoms): 218 to 875 s each on 16 vCPUs (AMD EPYC, Intel Xeon).", "single points of a molecule or a capped cluster in HSE06-D3(BJ), ωB97M-V, r²SCAN+rVV10, in a triple-zeta basis, in PySCF (1 atoms): 7 s on 8 vCPUs (Intel Xeon).", "search for open lines to the bond with the learned potential PET-MAD and D3(BJ) (81 atoms): 137 s on 16 vCPUs (Intel Xeon).", "search for an intact product with the learned potential PET-MAD and D3(BJ) (81 atoms): 216 s on 16 vCPUs (Intel Xeon)."]}